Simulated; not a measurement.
{"title": "Selective deposition: HfCl₄ [hafnium tetrachloride] on a layer of the inhibitor SiMe₃(NMe₂) [(dimethylamino)trimethylsilane] on hydroxylated monoclinic HfO₂(-111), with 2.3 terminal OH and 2.3 bridging OH per nm²", "layer": {"each_molecule_binds_by": "SiMe₃(NMe₂) + H* → SiC₃H₉* + C₂H₇N", "molecules_in_the_full_cell": 4, "molecules_per_nm2": 3.1, "note": "The layer is taken as given here, whether or not it would form and last at a process's temperature."}, "notation": "A star marks what is bound to the surface, and an inhibitor's group is written as its formula in square brackets.", "series": [{"series": "Selective deposition: HfCl₄ [hafnium tetrachloride] on a layer of SiMe₃(NMe₂) [(dimethylamino)trimethylsilane] on each surface", "what_changes": "the surface"}, {"series": "Selective deposition: each precursor on a layer of SiMe₃(NMe₂) [(dimethylamino)trimethylsilane] on hydroxylated monoclinic HfO₂(-111), with 2.3 terminal OH and 2.3 bridging OH per nm²", "what_changes": "the precursor"}, {"series": "Selective deposition: HfCl₄ [hafnium tetrachloride] on a layer of each inhibitor on hydroxylated monoclinic HfO₂(-111), with 2.3 terminal OH and 2.3 bridging OH per nm²", "what_changes": "the inhibitor"}], "method": {"slab": "The slab was cut from the bulk crystal, with 3 trilayers, of which the lowest is held. Water was split on it, at places that were sought with the learned potential PET-MAD and ranked in r²SCAN+rVV10. Its back has the same ending, which is held too. Learned potentials proposed the layer's packing. For this record DFT relaxed all but the 45 held atoms of the slab's 174 (Hf₃₆Si₄C₁₂H₄₄O₇₈), in a periodic cell of 11.87 by 12.09 Å at 114° (1.31 nm²) that is 32.5 Å high. Those atoms and that height are the full layer's.", "dft": "Plane-wave PAW DFT, with a cutoff of 540 eV (around which the plane waves fade out), the Γ point alone, Gaussian smearing of 0.01 eV and a dipole correction. Each gas is one molecule in a box, at the same cutoff. Structures were converged on r²SCAN+rVV10's own forces, to 0.05 eV/Å, or at worst 0.1, unless a doubt says otherwise, by our optimiser, in which a learned potential only chooses the next point. Each energy is then a single point with a search for lower electronic states, magnetic ones included. The values in HSE06-D3(BJ), optB88-vdW, rev-vdW-DF2 and ωB97M-V are such single points on r²SCAN+rVV10's structures, and not those methods' own minima or saddles.", "search": "The structures were proposed by the potential PET-MAD (PET-MAD-S 1.6, learned from r²SCAN without spin), with D3(BJ) added. For binding, the whole precursor was dropped on the layer from up to 32 starts, and the lowest were briefly annealed with the layer. A reaction's own start counts as bound too, unless the potential's way in to it has a hump that would hinder it. A lower start behind such a hump is noted, or listed as a reaction if it binds by over 1.8 eV. Each search's energies count from the lowest, in DFT, of a few forms of the layer alone, among them any lower one that it had itself made. These reactions were searched, unless a note says otherwise: the sort that is fastest on the clean face and up to two others, at the roomiest places that the layer leaves, and the likeliest of a few sorts of attack on the inhibitor. For each, the precursor was lowered into the layer from up to 32 starts, held with its bonds half made, and annealed. The lowest structures were climbed to saddles, or scanned along those bonds. Where the top was low, the precursor was also drawn back out by stages, to look for a higher point on its way in. DFT then converged the best path's top and its products, but didn't follow the path between them. A saddle has a negative curvature in DFT along the reacting bonds, and may have soft unstable motions besides. Where none was reached, the top is a structure that springs held, without the springs' energy, which can lie above or below the true saddle. Where the way in has a top too, the values are for the one whose free energy at 500 K is estimated to be higher, and each rate takes whichever is higher by its own method and temperature. A second learned potential also annealed some of the best structures, and its structure is used where DFT found that clearly lower. A lower pose or path, or another reaction altogether, may exist.", "states": "All of these are r²SCAN+rVV10's, unless a key names another method. An atom's number is its place in the cell, and a bonded neighbour is any atom within about 1.3 times the sum of the covalent radii, which at a saddle can be a mere contact. Energies count from the surface before the step, with any arriving gas far away. A slab's gap and edges are those of the whole thin slab at its k-points, surface states and underside included, so they aren't the material's own. The dipole is the whole cell's, and is positive where its positive end is on top. The room above a site is the mean distance to the inhibitors' nearest heavy atom from points 1.5, 3 and 4.5 Å above it, each counted up to 6 Å. Positions are those of the precursor and the atoms that hold it, with the vacuum along +z.", "rates": "Rates are by transition-state theory, from each named method's energies on r²SCAN+rVV10's structures, with a value for each temperature. The spread is the range of the methods' logarithms. rev-vdW-DF2 and optB88-vdW are close kin, so their agreement shows little. Gases are ideal, with their translation, rigid rotation, symmetry number and spin. Calculated vibrations are r²SCAN+rVV10's harmonic ones, of the whole molecule and of the surface's light atoms that it engages. A small imaginary one counts as real, and any under 50 cm⁻¹ is raised to that. Estimated vibrations come from a rule of ours, which turns a gas's rigid motions into soft vibrations and is fitted to calculated ones, so their prefactors are only typical ones. On 919 calculated states, most of them outside that fit, it misses the free energy's thermal part by 12% on average (about 13-fold in a rate at 280 °C), and by far more with bulky ligands, so it's shifted to match a like calculated state where there is one. Every site is taken to cover 0.2 nm², to match the calculated one, to ignore its neighbours and to trap each molecule that strikes it while it's empty. Desorption follows from that by detailed balance. “At once” marks a constant over kT/h, about 10¹³ s⁻¹, where this theory fails and no spread is given. A reaction's rate is how fast an unreacted site is converted for good, if that were its only reaction. A product can fall back until its by-product leaves, or until a further step uses it up, which is assumed to take a second. Only the time that a site spends unreacted is counted, so a rate can exceed that step's. The rate includes the wait for a molecule, so it can't exceed the collisions, and methods that all reach that limit may still differ on the barrier. Tunnelling, other conformers and a weakly bound molecule's free gliding are left out, so the spread isn't the whole error. These are single steps on an ideal face, and not rates of growth."}, "known_errors": ["This method's transition states missed our check against measurements: r²SCAN+rVV10 put 18 of 19, mostly of small molecules on silicon and metals, lower against the gas than experiments do, and was off by 0.38 eV on average (76% of their mean size, or 3.7 decades in a rate at 250 °C), and rev-vdW-DF2 by 0.30 eV (59%). A second check judged r²SCAN+rVV10's mean errors by pass marks that we fixed beforehand. Its measurements are mostly of small molecules, and its desorptions mostly of weakly bound ones, near 200 K. The 55 free-energy barriers to desorption from metals were 22% off, mostly too high, which passes, but is no better than guessing one value for all (rev-vdW-DF2 was 30% off, mostly too low, and misses). Without Au and Ag r²SCAN+rVV10's error is 32%, which would miss. The 31 on bare oxides and graphite were 18% off, which passes (rev-vdW-DF2 was 29% off, and misses). The 20 prefactors of desorption were 1.5 decades off, mostly too high, which only just passes, but is no better than guessing one value for all. The 16 free-energy barriers to a first reaction on metals were 26% off, mostly too low, which misses (rev-vdW-DF2 was 26% off, mostly too low, and misses). The 14 free-energy barriers to a layer's decomposition on metals were 51% off, mostly too high, which misses, and is no better than guessing one value for all (rev-vdW-DF2 was 50% off, and misses). The worst was four times too high, in a perfect layer that left its fragments no free site, and 3 more layers gave no value. The 10 chances that a precursor reacts at a collision were 4.2 decades off, too high in 8, which misses, and is no better than guessing one value for all (rev-vdW-DF2 was 4.0 decades off, too high in 8, and misses). About half of those references are our estimates from the dose that saturates a face, whereas the calculation is for its best site. The 12 chances that H₂ or CH₄ reacts at a collision with a metal were 1.6 decades off, too high in 12, which passes (rev-vdW-DF2 was 1.0 decades off, too high in 10, and passes). The 43 full layers' densities were 27% off, which misses. On metals the outcome was right for 42 of 43 molecules that react on heating, and 18 of 27 that leave whole, which misses. Another 5 of its slowest cases hadn't ended. No rate was checked for a precursor of Mo, Ru or Hf, on a native oxide, or for any precursor on a layer.", "The layer is one packing in a small periodic cell, on an ideal slab, and a missing molecule repeats in every cell. A real layer has a range of gaps, and boundaries and dirt, and can spread aside to make room. A co-reactant can also change it, as by hydrolysing a silane's remaining ligands. So these numbers don't say whether a real film grows. No barrier in a layer has been checked against a measurement.", "Forty cases on layers were searched again, from another seed and with twice the effort. In r²SCAN+rVV10, 76 bound states moved by 0.06 eV on average (5% of the binding), and three were lower by 0.2 to 0.9 eV. 126 reactions' tops moved by 0.15 eV (13% of their mean distance from the gas's level): 12 were lower by 0.2 to 1.3 eV, and 14 higher by 0.2 to 1.0. So the fastest rate at 250 °C moved over a hundredfold on 17 of 75 faces. Both searches share their potentials and their rules for sites, and can miss the same path.", "Outside the rates, energies are electronic ones, extrapolated to no smearing, with no zero-point, thermal or entropy terms and no spin–orbit coupling. They hold for this slab and coverage, and the slab's size wasn't varied for this case.", "These are calculated steps on ideal slabs, and no forecast of whether or where a film grows, even where the methods agree. A rule that we built on such steps called 22 of 50 published cases of selective deposition rightly (44%), where always saying “no selectivity” gets 25."], "doubts": ["A terminal OH can lean over to bridge two Hf at almost no change of energy, so an adsorbate can move it. On the like face of ZrO₂ every OH is bridging."], "on_the_full_layer": {"the_layer_alone": {"room_above_the_roomiest_site_Å": 2.8, "gap_eV": {"r²SCAN+rVV10": 4.6, "HSE06-D3(BJ)": 5.69}, "band_edges_from_the_vacuum_eV": {"r²SCAN+rVV10": {"highest_filled": -6.24, "lowest_empty": -1.64}, "HSE06-D3(BJ)": {"highest_filled": -6.93, "lowest_empty": -1.23}}, "dipole_e_Å": 0.38}, "binding": {"value": {"quantity": "adsorption energy of the whole precursor, which is negative where it binds", "eV": {"r²SCAN+rVV10": -0.34, "HSE06-D3(BJ)": -0.45, "optB88-vdW": -0.43, "rev-vdW-DF2": -0.28, "ωB97M-V": -0.4}, "agreement": "The slab's 5 methods with dispersion agree on the sign, and span 0.17 eV, or 50% of r²SCAN+rVV10's value."}, "held_by": "no bond or hydrogen bond, going by distances", "shortest_distances_Å": {"its Hf to an inhibitor's H": 3.23}, "height_of_its_Hf_above_the_undisturbed_layer's_highest_heavy_atom_Å": 2.9, "bader_charge_of_the_bound_molecule_e": 0.0}, "reactions": [{"sort": "exchange of its Cl with the face's O–H", "equation": "O–H* + HfCl₄ → O–HfCl₃* + HCl", "outcome": "DFT converged a saddle.", "doubts": ["Its way in between the inhibitors wasn't followed all the way from the gas, and may have a higher point.", "Some of these results are doubtful; see the notes after them."], "values": [{"quantity": "energy of the saddle, from the layer and the gas apart", "eV": {"r²SCAN+rVV10": 2.49, "HSE06-D3(BJ)": 2.34, "optB88-vdW": 2.59, "rev-vdW-DF2": 2.79, "ωB97M-V": 2.41}, "agreement": "The slab's 5 methods with dispersion agree on the sign, and span 0.45 eV, or 18% of r²SCAN+rVV10's value."}, {"quantity": "barrier, from the bound precursor to the saddle", "eV": {"r²SCAN+rVV10": 2.83, "HSE06-D3(BJ)": 2.79, "optB88-vdW": 3.03, "rev-vdW-DF2": 3.08, "ωB97M-V": 2.81}, "agreement": "The slab's 5 methods with dispersion span 0.29 eV, or 10% of r²SCAN+rVV10's value."}, {"quantity": "that top less the same reaction's on the clean face, each from its own reactants apart, in its own cell and at its own best site, which needn't be the same one", "eV": {"r²SCAN+rVV10": 4.97, "HSE06-D3(BJ)": 5.0, "optB88-vdW": 4.76, "rev-vdW-DF2": 4.76, "ωB97M-V": 5.01}, "agreement": "The slab's 5 methods with dispersion agree on the sign, and span 0.25 eV, or 5% of r²SCAN+rVV10's value."}, {"quantity": "reaction energy with its last product in the gas, from the layer and the gas apart", "eV": {"r²SCAN+rVV10": 0.53, "HSE06-D3(BJ)": 0.31, "optB88-vdW": 0.56, "rev-vdW-DF2": 0.73, "ωB97M-V": 0.41}, "agreement": "The slab's 5 methods with dispersion agree on the sign, and span 0.42 eV, or 79% of r²SCAN+rVV10's value."}], "states": [{"state": "the reaction's top", "energy_eV": 2.49, "lengths_Å": {"H118–Cl177": 1.29, "Hf175–O116": 1.92, "O116–H118": 2.47, "Hf175–Cl177": 3.31}, "height_of_its_Hf_above_the_undisturbed_layer's_highest_heavy_atom_Å": -0.5, "other_changes_among_the_surface's_own_bonds": "Hf91–O116 parted", "bonded_neighbours_Å": {"O116": "Hf175 1.92, Hf107 2.07", "H118": "Cl177 1.29", "Hf175": "O116 1.92, H125 2.29, H126 2.31, Cl178 2.33, Cl176 2.34, Cl179 2.42, C124 2.68", "Cl177": "H118 1.29, Hf91 2.81"}, "bader_charges_e": {"O116": -1.28, "H118": 0.33, "Hf175": 2.46, "Cl177": -0.33}, "gap_eV": {"r²SCAN+rVV10": 4.2, "HSE06-D3(BJ)": 5.2}, "dipole_e_Å": -0.19}, {"state": "the surface without what leaves", "energy_eV": 0.53, "lengths_Å": {"Hf175–O116": 1.9}, "height_of_its_Hf_above_the_undisturbed_layer's_highest_heavy_atom_Å": -1.2, "other_changes_among_the_surface's_own_bonds": "Hf91–O116 parted", "bonded_neighbours_Å": {"O116": "Hf175 1.90, Hf107 1.98", "Hf175": "O116 1.90, O121 1.96, Cl176 2.37, Cl179 2.38, Cl178 2.75"}, "bader_charges_e": {"O116": -1.25, "Hf175": 2.54}, "gap_eV": {"r²SCAN+rVV10": 4.2, "HSE06-D3(BJ)": 5.21}, "dipole_e_Å": -0.29}], "notes_on_the_results": {"doubts": ["Its saddle wasn't followed down to the reactants and the products.", "In the learned potential its products didn't keep the equation's bonds while they lay together on the surface, so only their energy apart is given.", "Bonds that the equation doesn't show have changed in the surface without what leaves (Hf98–O121 parted), and its energy includes that."]}}, {"sort": "an attack across the Si–O bond that anchors the inhibitor", "equation": "O–[C₃H₉Si]* + HfCl₄ → O–HfCl₃* + [C₃H₉Si]Cl", "outcome": "DFT converged a saddle, which in the learned potential leads from the whole precursor to the products.", "doubts": ["Its way in between the inhibitors wasn't followed all the way from the gas, and may have a higher point."], "values": [{"quantity": "energy of the saddle, from the layer and the gas apart", "eV": {"r²SCAN+rVV10": 2.02, "HSE06-D3(BJ)": 1.81, "optB88-vdW": 2.15, "rev-vdW-DF2": 2.32, "ωB97M-V": 1.87}, "agreement": "The slab's 5 methods with dispersion agree on the sign, and span 0.51 eV, or 25% of r²SCAN+rVV10's value."}, {"quantity": "barrier, from the bound precursor to the saddle", "eV": {"r²SCAN+rVV10": 2.36, "HSE06-D3(BJ)": 2.26, "optB88-vdW": 2.59, "rev-vdW-DF2": 2.6, "ωB97M-V": 2.27}, "agreement": "The slab's 5 methods with dispersion span 0.34 eV, or 14% of r²SCAN+rVV10's value."}, {"quantity": "reaction energy with its last product in the gas, from the layer and the gas apart", "eV": {"r²SCAN+rVV10": -0.55, "HSE06-D3(BJ)": -0.65, "optB88-vdW": -0.49, "rev-vdW-DF2": -0.48, "ωB97M-V": -0.57}, "agreement": "The slab's 5 methods with dispersion agree on the sign, and span 0.17 eV, or 31% of r²SCAN+rVV10's value."}], "states": [{"state": "the reaction's top", "energy_eV": 2.02, "lengths_Å": {"Si123–Cl176": 3.45, "Hf175–O120": 3.35, "Si123–O120": 1.71, "Hf175–Cl176": 2.32}, "height_of_its_Hf_above_the_undisturbed_layer's_highest_heavy_atom_Å": 0.1, "other_changes_among_the_surface's_own_bonds": "Hf100–C132, Hf107–C128 and O109–Si123 formed", "bonded_neighbours_Å": {"O120": "Si123 1.71, Hf97 2.03", "Si123": "O109 1.71, O120 1.71, C124 1.92, C132 1.93, C128 2.14", "Hf175": "Cl177 2.29, Cl179 2.30, Cl176 2.32, Cl178 2.34", "Cl176": "Hf175 2.32"}, "bader_charges_e": {"O120": -1.48, "Si123": 3.08, "Hf175": 2.41, "Cl176": -0.61}, "gap_eV": {"r²SCAN+rVV10": 2.7, "HSE06-D3(BJ)": 3.59}, "dipole_e_Å": 0.17}, {"state": "the surface without what leaves", "energy_eV": -0.55, "lengths_Å": {"Hf175–O120": 1.84}, "height_of_its_Hf_above_the_undisturbed_layer's_highest_heavy_atom_Å": -1.3, "bonded_neighbours_Å": {"O120": "Hf175 1.84, Hf97 2.12", "Hf175": "O120 1.84, Cl179 2.33, Cl178 2.35, Cl177 2.36"}, "bader_charges_e": {"O120": -1.23, "Hf175": 2.44}, "gap_eV": {"r²SCAN+rVV10": 4.27, "HSE06-D3(BJ)": 5.32}, "dipole_e_Å": 0.16}], "positions_Å": {"the reaction's top": "Hf97 8.25 9.31 14.96; O109 10.56 8.88 15.45; O120 8.59 9.20 16.96; Si123 10.27 8.89 17.13; C124 11.84 8.77 18.23; C128 10.41 11.01 17.42; C132 10.01 7.00 17.44; Hf175 7.40 10.28 19.89; Cl176 9.39 9.24 20.45; Cl177 7.46 12.19 21.16; Cl178 6.42 11.10 17.93; Cl179 5.79 9.03 20.95"}, "notes_on_the_results": {"doubts": ["In the learned potential its products didn't keep the equation's bonds while they lay together on the surface, so only their energy apart is given."]}}], "not_searched": ["The clean face's reaction HfCl₄ → HfCl₃* + Cl* wasn't searched here."], "rates": {"celsius": [150, 250, 350], "gas_pressure_Pa": 10, "log10_collisions_with_a_site_per_second": [4.2, 4.1, 4.1], "the_whole_molecule": {"vibrations": "estimated", "entropy_of_adsorption_J_per_mol_K_at_250_C_and_1_bar": -164, "desorption": {"log10_rate_constant_per_second": {"r²SCAN+rVV10": ["at once", "at once", "at once"], "rev-vdW-DF2": ["at once", "at once", "at once"], "optB88-vdW": [12.6, "at once", "at once"], "HSE06-D3(BJ)": [12.4, "at once", "at once"], "ωB97M-V": ["at once", "at once", "at once"]}}, "log10_share_of_sites_taken_if_it_did_not_react": {"r²SCAN+rVV10": [-9.6, -10.2, -10.5], "rev-vdW-DF2": [-10.3, -10.7, -11.0], "optB88-vdW": [-8.5, -9.3, -9.8], "HSE06-D3(BJ)": [-8.3, -9.1, -9.6], "ωB97M-V": [-8.9, -9.6, -10.1], "spread": [2.0, 1.6, 1.4]}}, "reactions": [{"equation": "O–H* + HfCl₄ → O–HfCl₃* + HCl", "vibrations": "estimated", "over_its_transition_state_from_the_bound_molecule": {"log10_prefactor_per_second_at_250_C": 11.2, "log10_rate_constant_per_second": {"r²SCAN+rVV10": [-22.2, -15.8, -11.5], "rev-vdW-DF2": [-25.1, -18.2, -13.5], "optB88-vdW": [-24.5, -17.7, -13.1], "HSE06-D3(BJ)": [-21.7, -15.4, -11.2], "ωB97M-V": [-21.9, -15.6, -11.3], "spread": [3.4, 2.8, 2.3]}}, "log10_rate_per_site_per_second_if_it_were_the_only_reaction": {"r²SCAN+rVV10": [-31.7, -25.9, -22.0], "rev-vdW-DF2": [-35.4, -28.9, -24.5], "optB88-vdW": [-33.0, -27.0, -22.9], "HSE06-D3(BJ)": [-30.0, -24.5, -20.8], "ωB97M-V": [-30.8, -25.2, -21.4], "spread": [5.4, 4.4, 3.7]}}, {"equation": "O–[C₃H₉Si]* + HfCl₄ → O–HfCl₃* + [C₃H₉Si]Cl, where the inhibitor's group is in square brackets", "vibrations": "estimated", "over_its_transition_state_from_the_bound_molecule": {"log10_prefactor_per_second_at_250_C": 11.2, "arrhenius_activation_energy_eV_at_250_C": {"r²SCAN+rVV10": 2.38, "rev-vdW-DF2": 2.62, "optB88-vdW": 2.61, "HSE06-D3(BJ)": 2.28, "ωB97M-V": 2.29}, "log10_rate_constant_per_second": {"r²SCAN+rVV10": [-17.2, -11.8, -8.1], "rev-vdW-DF2": [-20.1, -14.1, -10.0], "optB88-vdW": [-19.9, -14.0, -9.9], "HSE06-D3(BJ)": [-16.0, -10.8, -7.3], "ωB97M-V": [-16.1, -10.9, -7.4], "spread": [4.1, 3.3, 2.7]}}, "log10_chance_that_a_colliding_molecule_reacts_before_it_leaves": {"r²SCAN+rVV10": [-30.9, -26.0, -22.7], "rev-vdW-DF2": [-34.5, -28.9, -25.1], "optB88-vdW": [-32.5, -27.4, -23.8], "HSE06-D3(BJ)": [-28.4, -24.0, -21.0], "ωB97M-V": [-29.2, -24.6, -21.5], "spread": [6.1, 4.9, 4.1]}, "log10_rate_per_site_per_second_if_it_were_the_only_reaction": {"r²SCAN+rVV10": [-26.7, -21.9, -18.6], "rev-vdW-DF2": [-30.3, -24.8, -21.1], "optB88-vdW": [-28.4, -23.2, -19.7], "HSE06-D3(BJ)": [-24.2, -19.9, -16.9], "ωB97M-V": [-25.0, -20.5, -17.4], "spread": [6.1, 4.9, 4.2]}}]}}, "on_the_layer_with_one_molecule_missing": {"the_layer_alone": {"room_above_the_roomiest_site_Å": 3.3, "gap_eV": {"r²SCAN+rVV10": 4.63, "HSE06-D3(BJ)": 5.71}, "band_edges_from_the_vacuum_eV": {"r²SCAN+rVV10": {"highest_filled": -6.43, "lowest_empty": -1.81}, "HSE06-D3(BJ)": {"highest_filled": -7.14, "lowest_empty": -1.43}}, "dipole_e_Å": 0.25}, "binding": {"value": {"quantity": "adsorption energy of the whole precursor, which is negative where it binds", "eV": {"r²SCAN+rVV10": -2.54, "HSE06-D3(BJ)": -2.81, "optB88-vdW": -2.23, "rev-vdW-DF2": -1.97, "ωB97M-V": -2.75}, "agreement": "The slab's 5 methods with dispersion agree on the sign, and span 0.84 eV, or 33% of r²SCAN+rVV10's value."}, "held_by": "bonding of its Hf to the face's O, bonding of its Cl to the face's Hf and hydrogen bonding of its Cl to the face's H", "shortest_distances_Å": {"its Cl to the face's Hf": 2.59, "its Hf to the face's O": 2.07}, "height_of_its_Hf_above_the_undisturbed_layer's_highest_heavy_atom_Å": -1.7, "bader_charge_of_the_bound_molecule_e": -0.13, "notes_on_the_results": {"doubts": ["The search met a form of the layer that lies 0.25 eV below the one that it was given, and its energies count from that."]}}, "reactions": [{"sort": "exchange of its Cl with the face's O–H", "equation": "O–H* + HfCl₄ → O–HfCl₃* + HCl"}, {"sort": "an attack across the Si–O bond that anchors the inhibitor", "equation": "O–[C₃H₉Si]* + HfCl₄ → O–HfCl₃* + [C₃H₉Si]Cl", "outcome": "DFT converged a saddle, which in the learned potential leads from the whole precursor to the products. On the way in between the inhibitors, the potential found no hump that lay above both its own top of the reaction and a level 1.1 eV under the gas.", "values": [{"quantity": "energy of the saddle, from the layer and the gas apart", "eV": {"r²SCAN+rVV10": -1.08, "HSE06-D3(BJ)": -1.35, "optB88-vdW": -0.89, "rev-vdW-DF2": -0.68, "ωB97M-V": -1.23}, "agreement": "The slab's 5 methods with dispersion agree on the sign, and span 0.67 eV, or 62% of r²SCAN+rVV10's value."}, {"quantity": "barrier, from the bound precursor to the saddle", "eV": {"r²SCAN+rVV10": 1.45, "HSE06-D3(BJ)": 1.46, "optB88-vdW": 1.34, "rev-vdW-DF2": 1.29, "ωB97M-V": 1.52}, "agreement": "The slab's 5 methods with dispersion span 0.23 eV, or 16% of r²SCAN+rVV10's value."}, {"quantity": "reaction energy with all the products on the surface, from the layer and the gas apart", "eV": {"r²SCAN+rVV10": -1.82, "HSE06-D3(BJ)": -2.07, "optB88-vdW": -1.65, "rev-vdW-DF2": -1.42, "ωB97M-V": -1.97}, "agreement": "The slab's 5 methods with dispersion agree on the sign, and span 0.65 eV, or 36% of r²SCAN+rVV10's value."}, {"quantity": "reaction energy with its last product in the gas, from the layer and the gas apart", "eV": {"r²SCAN+rVV10": -1.31, "HSE06-D3(BJ)": -1.4, "optB88-vdW": -1.01, "rev-vdW-DF2": -1.04, "ωB97M-V": -1.32}, "agreement": "The slab's 5 methods with dispersion agree on the sign, and span 0.39 eV, or 30% of r²SCAN+rVV10's value."}], "states": [{"state": "the reaction's top", "energy_eV": -1.08, "lengths_Å": {"Si137–Cl164": 2.36, "Hf163–O123": 1.99, "Si137–O123": 2.17, "Hf163–Cl164": 2.63}, "height_of_its_Hf_above_the_undisturbed_layer's_highest_heavy_atom_Å": -1.8, "bonded_neighbours_Å": {"O123": "Hf163 1.99, Hf99 2.12, Si137 2.17", "Si137": "C142 1.86, C138 1.86, C146 1.88, O123 2.17, Cl164 2.36", "Hf163": "O123 1.99, O110 2.07, Cl167 2.43, Cl165 2.46, Cl166 2.48, Cl164 2.63", "Cl164": "Si137 2.36, Hf163 2.63"}, "bader_charges_e": {"O123": -1.35, "Si137": 2.9, "Hf163": 2.53, "Cl164": -0.72}, "gap_eV": {"r²SCAN+rVV10": 4.42, "HSE06-D3(BJ)": 5.47}, "dipole_e_Å": -0.12}, {"state": "the products on the surface", "energy_eV": -1.82, "lengths_Å": {"Si137–Cl164": 2.08, "Hf163–O123": 1.88, "Si137–O123": 3.89, "Hf163–Cl164": 4.19}, "height_of_its_Hf_above_the_undisturbed_layer's_highest_heavy_atom_Å": -1.9, "bonded_neighbours_Å": {"O123": "Hf163 1.88, Hf99 2.09", "Si137": "C138 1.86, C146 1.86, C142 1.87, Cl164 2.08", "Hf163": "O123 1.88, O110 2.10, Cl167 2.38, Cl165 2.43, Cl166 2.44", "Cl164": "Si137 2.08"}, "bader_charges_e": {"O123": -1.25, "Si137": 2.95, "Hf163": 2.5, "Cl164": -0.8}, "gap_eV": {"r²SCAN+rVV10": 4.31, "HSE06-D3(BJ)": 5.36}, "dipole_e_Å": -0.07}, {"state": "the surface without what leaves", "energy_eV": -1.31, "lengths_Å": {"Hf163–O123": 1.88}, "height_of_its_Hf_above_the_undisturbed_layer's_highest_heavy_atom_Å": -1.9, "bonded_neighbours_Å": {"O123": "Hf163 1.88, Hf99 2.08", "Hf163": "O123 1.88, O110 2.12, Cl167 2.37, Cl165 2.42, Cl166 2.43"}, "bader_charges_e": {"O123": -1.25, "Hf163": 2.5}, "gap_eV": {"r²SCAN+rVV10": 4.41, "HSE06-D3(BJ)": 5.45}, "dipole_e_Å": -0.22}], "notes_on_the_results": {"doubts": ["The search met a form of the layer that lies 0.25 eV below the one that it was given, and its energies count from that."]}}], "not_searched": ["The clean face's reaction HfCl₄ → HfCl₃* + Cl* wasn't searched here."], "rates": {"celsius": [150, 250, 350], "gas_pressure_Pa": 10, "log10_collisions_with_a_site_per_second": [4.2, 4.1, 4.1], "the_whole_molecule": {"vibrations": "estimated", "entropy_of_adsorption_J_per_mol_K_at_250_C_and_1_bar": -213, "desorption": {"log10_prefactor_per_second_at_250_C": 19.0, "arrhenius_activation_energy_eV_at_250_C": {"r²SCAN+rVV10": 2.47, "rev-vdW-DF2": 1.91, "optB88-vdW": 2.16, "HSE06-D3(BJ)": 2.75, "ωB97M-V": 2.68}, "log10_rate_constant_per_second": {"r²SCAN+rVV10": [-10.4, -4.8, -1.0], "rev-vdW-DF2": [-3.7, 0.6, 3.6], "optB88-vdW": [-6.8, -1.8, 1.5], "HSE06-D3(BJ)": [-13.7, -7.5, -3.2], "ωB97M-V": [-13.0, -6.9, -2.7], "spread": [10.0, 8.1, 6.8]}}, "log10_share_of_sites_taken_if_it_did_not_react": {"r²SCAN+rVV10": [0.0, 0.0, 0.0], "rev-vdW-DF2": [0.0, 0.0, -0.1], "optB88-vdW": [0.0, 0.0, 0.0], "HSE06-D3(BJ)": [0.0, 0.0, 0.0], "ωB97M-V": [0.0, 0.0, 0.0], "spread": [0.0, 0.0, 0.1]}}, "reactions": [{"equation": "O–H* + HfCl₄ → O–HfCl₃* + HCl"}, {"equation": "O–[C₃H₉Si]* + HfCl₄ → O–HfCl₃* + [C₃H₉Si]Cl, where the inhibitor's group is in square brackets", "vibrations": "calculated and estimated", "over_its_transition_state_from_the_bound_molecule": {"log10_prefactor_per_second_at_250_C": 13.1, "log10_rate_constant_per_second": {"r²SCAN+rVV10": [-4.7, -1.3, 1.0], "rev-vdW-DF2": [-2.8, 0.2, 2.3], "optB88-vdW": [-3.4, -0.3, 1.9], "HSE06-D3(BJ)": [-4.9, -1.4, 0.9], "ωB97M-V": [-5.6, -2.0, 0.4], "spread": [2.8, 2.2, 1.9]}}, "log10_rate_per_site_per_second_if_it_were_the_only_reaction": {"r²SCAN+rVV10": [-4.7, -1.3, 1.0], "rev-vdW-DF2": [-2.8, 0.2, 2.2], "optB88-vdW": [-3.4, -0.3, 1.9], "HSE06-D3(BJ)": [-4.9, -1.4, 0.9], "ωB97M-V": [-5.6, -2.0, 0.4], "spread": [2.8, 2.2, 1.8]}}]}}, "run_times": ["annealing of the layer with the learned potential PET-MAD and D3(BJ), 2 runs (162 to 174 atoms): 515 to 1,375 s each on 16 vCPUs (AMD EPYC).", "search for the precursor's poses on the layer with the learned potential PET-MAD and D3(BJ), 2 runs (167 to 179 atoms): 766 to 783 s each on 16 vCPUs (AMD EPYC, Intel Xeon).", "search for the precursor's reaction in the layer with the learned potential PET-MAD and D3(BJ), 4 runs (167 to 179 atoms): 3,219 to 3,582 s each on 16 vCPUs (AMD EPYC, Intel Xeon).", "r²SCAN+rVV10 relaxation of a molecule in the DFT code, with the learned potential PET-MAD choosing the steps, 4 runs (2 to 14 atoms): 15 to 76 s each on 8 vCPUs (AMD EPYC, Intel Xeon).", "r²SCAN+rVV10 single point of a molecule in the DFT code, with a search for lower electronic states, 4 runs (2 to 14 atoms): 16 to 85 s each on 8 vCPUs (AMD EPYC, Intel Xeon).", "r²SCAN+rVV10 relaxation, with the learned potential PET-MAD choosing the steps, 16 runs (153 to 179 atoms): 37 to 470 s each on 16 vCPUs (AMD EPYC, Intel Xeon).", "anneals by molecular dynamics, and relaxations with a learned potential, and not DFT, 6 runs (167 to 179 atoms): 55 to 192 s each on one shared H100.", "r²SCAN+rVV10 single point, with a search for lower electronic states, 13 runs (153 to 179 atoms): 179 to 648 s each on 16 vCPUs (AMD EPYC, Intel Xeon).", "r²SCAN+rVV10 search for a saddle in the DFT code, with the learned potential PET-MAD choosing the steps, 3 runs (167 to 179 atoms): 180 to 1,737 s each on 16 vCPUs (Intel Xeon).", "rev-vdW-DF2 single point, with a search for lower electronic states, 2 runs (162 to 174 atoms): 105 to 132 s each on 16 vCPUs (AMD EPYC, Intel Xeon).", "optB88-vdW single point, with a search for lower electronic states, 2 runs (162 to 174 atoms): 85 to 100 s each on 16 vCPUs (AMD EPYC, Intel Xeon).", "HSE06-D3(BJ) single point, with a search for lower electronic states, 2 runs (162 to 174 atoms): 599 to 686 s each on 16 vCPUs (AMD EPYC, Intel Xeon).", "ωB97M-V single point, with a search for lower electronic states, 2 runs (162 to 174 atoms): 3,214 to 4,081 s each on 16 vCPUs (Intel Xeon).", "rev-vdW-DF2 single point of a molecule in the DFT code, with a search for lower electronic states, 4 runs (2 to 14 atoms): 15 to 106 s each on 8 vCPUs (AMD EPYC, Intel Xeon).", "optB88-vdW single point of a molecule in the DFT code, with a search for lower electronic states, 4 runs (2 to 14 atoms): 11 to 110 s each on 8 vCPUs (AMD EPYC, Intel Xeon).", "HSE06-D3(BJ) single point of a molecule in the DFT code, with a search for lower electronic states, 4 runs (2 to 14 atoms): 14 to 108 s each on 8 vCPUs (AMD EPYC, Intel Xeon).", "ωB97M-V single point of a molecule in the DFT code, with a search for lower electronic states, 4 runs (2 to 14 atoms): 35 to 268 s each on 8 vCPUs (AMD EPYC, Intel Xeon).", "rev-vdW-DF2 single points on 5 structures in the DFT code, with a search for lower electronic states (179 atoms): 1,631 s on 16 vCPUs (Intel Xeon).", "optB88-vdW single points on 5 structures in the DFT code, with a search for lower electronic states (179 atoms): 1,262 s on 16 vCPUs (Intel Xeon).", "HSE06-D3(BJ) single points on 5 structures in the DFT code, with a search for lower electronic states (179 atoms): 4,761 s on 16 vCPUs (Intel Xeon).", "a run of the DFT code that needed more memory (179 atoms): 2,316 s on 16 vCPUs (Intel Xeon).", "ωB97M-V single points on 5 structures in the DFT code, with a search for lower electronic states (179 atoms): 8,229 s on 32 vCPUs (AMD EPYC).", "r²SCAN+rVV10 held relaxation, with the learned potential PET-MAD choosing the steps (167 atoms): 273 s on 16 vCPUs (Intel Xeon).", "rev-vdW-DF2 single points on 6 structures in the DFT code, with a search for lower electronic states (167 atoms): 529 s on 16 vCPUs (AMD EPYC).", "optB88-vdW single points on 6 structures in the DFT code, with a search for lower electronic states (167 atoms): 1,370 s on 16 vCPUs (Intel Xeon).", "HSE06-D3(BJ) single points on 6 structures in the DFT code, with a search for lower electronic states (167 atoms): 10,923 s on 16 vCPUs (Intel Xeon).", "ωB97M-V single points on 6 structures in the DFT code, with a search for lower electronic states (167 atoms): 44,203 s on 16 vCPUs (Intel Xeon).", "r²SCAN+rVV10 force constants by finite differences in the DFT code, 2 runs (162 to 167 atoms): 668 to 3,559 s each on 16 vCPUs (AMD EPYC, Intel Xeon).", "r²SCAN+rVV10 force constants by finite differences in the DFT code (5 atoms): 127 s on 8 vCPUs (AMD EPYC)."]}